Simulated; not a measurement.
{"formula": "La3Mg3Ru2", "space_group": "C2/m", "property": "Mössbauer parameters", "of": {"nucleus": "99Ru"}, "method": {"name": "r²SCAN", "program": "dft", "known_error": "In our tests its isomer shifts missed 11 measured ones by 0.06 mm/s on average, of a range of 1.9."}, "notes": ["The parameters are for atoms at rest. Velocities are for the γ ray of 89.4 keV. The coupling is eQVzz, for the excited level's tabulated quadrupole moment Q of +231 mb (Stone, IAEA, INDC(NDS)-0833, 2021).", "The isomer shift is against Ru metal, from the density at the nucleus by a straight line that is fitted to the measured shifts of 11 sites. Four of those are complex ions, which we calculated in salts of our own choice. We haven't compared this nucleus's calculated couplings with measured ones.", "Where the asymmetry is near 1, the signs and Vzz's axis say little."], "structure": {"cell": {"a": 15.575, "b": 5.172, "c": 5.17, "beta": 96.93}, "sites": [["La", "2a", 0, 0, 0], ["La", "4i", 0.1703, 0, 0.5629], ["Mg", "2d", 0, 0.5, 0.5], ["Mg", "4i", 0.3615, 0, 0.9691], ["Ru", "4i", 0.2002, 0, 0.119]], "relaxed_in": "r²SCAN", "starting_structure": "a calculated one from the Alexandria database"}, "values": {"sites": {"Ru": {"isomer_shift_mm_per_s": -0.35, "quadrupole_coupling_mm_per_s": 1.11, "Vzz_1e21_V_per_m2": 14.3, "asymmetry": 0.95, "Vzz_axis": "along c (towards a neighbouring La)"}}}, "ground_state": {"method": "r²SCAN", "program": "dft", "energy_above_hull_meV_per_atom": 45, "magnetic_order": "none"}, "notes_on_the_results": {"notes": ["By Löwdin's projections, Ru's d orbitals hold 7.70 electrons, and dxy + dx²−y² − (dxz + dyz)/2 − dz² is +0.18, with z along the axis of Vzz. These counts move charge from anions to cations, so they compare only between sites with like neighbours, and to about 0.03 electron. A positive imbalance makes Vzz more positive, but uneven p orbitals, which aren't counted, often outweigh it."]}, "run_times": {"this_property": ["r²SCAN single point with electric field gradients, 2 runs (8 atoms): 18 s (960 k-points) and 27 s (1,920 k-points) on 16 vCPUs (AMD EPYC).", "r²SCAN single point (8 atoms, 480 k-points): 14 s on 16 vCPUs (AMD EPYC).", "Together these used 16 vCPU-minutes."]}}